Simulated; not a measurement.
{"formula": "AgMnTe2", "space_group": "P1", "property": "band gap", "method": {"name": "HSE06, without phonons or spin–orbit coupling", "program": "dft", "known_error": "In our tests HSE06 left no gap in two magnets that are measured to have one of about 1 eV or more."}, "notes": ["The calculation keeps the crystal's symmetry, so it could miss a gap that needs orbitals or charges to order, or atoms to pair.", "The remaining notes are on the crystal's structure and ground state.", "r²SCAN+rVV10 can give a metal moments that are too large, or that the real one lacks, and can choose the wrong order."], "caution": "The crystal's structure or ground state is in some doubt; see the notes after the results.", "structure": {"cell": {"a": 3.891, "b": 8.009, "c": 7.335, "alpha": 104.88, "beta": 104.61, "gamma": 87.31}, "sites": [["Ag", "1a", 0, 0, 0], ["Ag", "1a", 0.1398, 0.5052, 0.4261], ["Mn", "1a", -0.2055, 0.8519, 0.5703], ["Mn", "1a", 0.2122, 1.1573, 0.4628], ["Te", "1a", -0.1629, 0.2117, 0.7328], ["Te", "1a", 0.1666, 0.8071, 0.2893], ["Te", "1a", 0.4069, 0.7321, 0.7816], ["Te", "1a", 0.5937, 0.2621, 0.2368]], "relaxed_in": "r²SCAN+rVV10", "starting_structure": "a calculated one from the Alexandria database"}, "values": {"band_gap_eV": 0.0}, "ground_state": {"method": "r²SCAN+rVV10", "program": "dft", "energy_above_hull_meV_per_atom": 70, "band_gap_eV": 0.0, "band_gap_with_spin_orbit_eV": 0.0, "magnetic_order": "ferrimagnetic"}, "notes_on_the_results": {"notes": ["Neither spin has a gap at the Fermi level in HSE06.", "The remaining notes are on the crystal's structure and ground state.", "The crystal's relaxation moved far from the starting structure."]}, "run_times": {"this_property": ["HSE06 single point with band energies, 2 runs (8 atoms, 84 k-points, bands at 6 k-points, spin-polarised): 2.3 to 2.5 min each on 16 vCPUs (Intel Xeon).", "PBEsol+U single point, 2 runs (8 atoms, 16 k-points, spin-polarised): 14 s each on 4 vCPUs (Intel Xeon).", "PBEsol+U search for the lowest filling of the orbitals (8 atoms, 16 k-points, spin-polarised, light settings): 14 s on 4 vCPUs (Intel Xeon).", "Together these used 81 vCPU-minutes."]}}